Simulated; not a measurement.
{"formula": "HfRuSi", "space_group": "P-62m", "property": "orbital make-up of the electronic states", "method": {"name": "r²SCAN, with Löwdin's projections of the states", "program": "our DFT code", "known_error": "In our tests on 61 crystals, our DFT code and VASP agreed within 0.05 eV on a centre and 1 point on a share nine times in ten, but another choice of orbitals often changes a share by 10 to 60% of itself, and typically moves a centre by 0.1 eV, or by 0.3 for an early metal's d and 0.7 for a metal's p."}, "notes": ["Our DFT code projects the states on free atoms' orbitals, made orthogonal by Löwdin's method, and our own script averages over energy, so counts and shares are approximate.", "A shell's centre is the mean energy of the middle 80% of its filled states, over all its element's atoms, and its marks are the means around their 10% and 90% points. Its count includes its share of the bonds, so a formally empty shell has one too.", "Energies are from the Fermi level, and states are counted down to −12 eV, or −17 for Hf 5d and Si 3p. A shell may have gaps between its marks, so its centre is a mean and needn't be a level. Weight in a distant band can pull a mark far out, and the centre too.", "Densities of states are of both spins, and are converged to about 5%, except beside narrow peaks and in dips. Those at the Fermi level are averaged over about 0.1 eV, so beside a steep edge they take in its tail.", "The rest of the states lies in shells that aren't named, such as most elements' outer s, or in no orbital, as between the atoms. Most metals' empty p shells aren't projected on, so their neighbours' counts and shares take in part of that weight.", "These states are calculated without spin–orbit coupling, which would split Hf 5d.", "The remaining notes are on the crystal's structure and ground state.", "A real form can lie above another if it is made at high pressure or temperature. DFT can also misrank two forms, as r²SCAN puts rutile above anatase, and hcp Co above bcc."], "caution": "The crystal's structure or ground state is in some doubt; see the notes after the results.", "values": {"filled_shells": {"Hf 5d": {"electrons_per_atom": 3.1, "centre_eV": -3.09, "lower_mark_eV": -7.2, "upper_mark_eV": -1.0}, "Ru 4d": {"electrons_per_atom": 7.4, "centre_eV": -2.89, "lower_mark_eV": -5.3, "upper_mark_eV": -1.1}, "Si 3p": {"electrons_per_atom": 2.9, "centre_eV": -3.94, "lower_mark_eV": -6.0, "upper_mark_eV": -1.5}}, "states_at_the_fermi_level_per_eV_per_atom": 0.38, "mean_states_per_eV_per_atom_in_ranges_from_the_fermi_level": {"−1.5 to 0 eV": 0.53, "−0.3 to 0 eV": 0.31, "0 to 0.3 eV": 0.49, "0 to 1.5 eV": 0.54}, "shares_at_the_fermi_level_percent": {"Ru 4d": 41, "Hf 5d": 35, "Si 3p": 16, "the rest": 8}, "states_at_the_fermi_level_per_eV_per_atom_of_its_element": {"Hf 5d": 0.41, "Ru 4d": 0.47, "Si 3p": 0.19}}, "structure": {"cell": {"a": 6.626, "c": 3.671}, "sites": [["Hf", "3f", 0.415, 0, 0], ["Ru", "3g", 0.7545, 0, 0.5], ["Si", "1a", 0, 0, 0], ["Si", "2d", "1/3", "2/3", 0.5]], "relaxed_in": "r²SCAN", "starting_structure": "a calculated one from the Materials Project"}, "ground_state": {"method": "r²SCAN", "program": "our DFT code", "energy_above_hull_meV_per_atom": 12, "magnetic_order": "none"}, "notes_on_the_results": {"notes": ["Within 1.5 eV of the Fermi level the density of states, per eV and atom and averaged over about 0.1 eV, is highest (1.08) at +0.70 eV. It stays above half of that from +0.48 to +0.88 eV. Within 1.5 eV of the Fermi level it is lowest (0.27) at −0.30 eV.", "The remaining notes are on the crystal's structure and ground state.", "The crystal lies 12 meV per atom above another structure of this formula, one from the Materials Project in space group Ima2."]}, "run_times": {"this_property": ["Our DFT code, r²SCAN single point with density of states (9 atoms, 360 k-points, 2,592-point k-mesh for the density of states): 31 s on 16 vCPUs (AMD EPYC)."]}}